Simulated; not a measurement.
{"formula": "TaFe4Ga", "space_group": "F-43m", "property": "magnetic moments under pressure", "method": {"name": "r²SCAN, from cells of slightly less and more volume with the shape and atoms relaxed, at 0 K", "program": "dft", "known_error": "In our tests of r²SCAN on three strongly magnetic metals, the net moment's fall with pressure was within 12% of the measured one in two of them, but three times too small in YFe₂, and in 29 crystals whose d ln m/d ln V was 1 or more, another meta-GGA found no magnetic order in half, and typically differed by a factor of two in the rest."}, "notes": ["The values leave out spin–orbit coupling.", "The remaining notes are on the crystal's structure and ground state.", "r²SCAN puts the magnetic metals Cr, Fe and Co too low in energy beside many of their compounds, so one that has been made can seem unstable, most of all where that element is among its competing phases.", "The magnetic orders were compared without spin–orbit coupling, which is strong on Ta, and can change which is lowest.", "r²SCAN can give a metal moments that are too large, or that the real one lacks, and can choose the wrong order."], "structure": {"cell": {"a": 6.768}, "sites": [["Ta", "4a", 0, 0, 0], ["Fe", "16e", 0.6246, 0.6246, 0.6246], ["Ga", "4c", 0.25, 0.25, 0.25]], "relaxed_in": "r²SCAN", "starting_structure": "a calculated one from the Alexandria database"}, "values": {"log_moment_slope_with_log_volume": 1.61, "hydrostatic_bulk_modulus_GPa": 163}, "ground_state": {"method": "r²SCAN", "program": "dft", "energy_above_hull_meV_per_atom": 93, "magnetic_order": "ferrimagnetic"}, "notes_on_the_results": {"notes": ["With 2% less and more volume (steps of 0.02 in ln V), and the shape and atoms relaxed, in the same magnetic order, the pressure changes by +3.20 and −3.31 GPa, which is a bulk modulus of 163 GPa.", "The integral of the spin density's size, which is 1.85 μB per atom, changes by −3.76% when squeezed and by +2.68% when stretched, so d ln m/d ln V is 1.61. The net moment changes by −0.184 and +0.088 μB per formula unit."]}, "run_times": {"this_property": ["r²SCAN relaxation in a fixed cell, 3 runs (6 atoms, 11×11×11 k-mesh, spin-polarised): from 7 s (2 steps) to 11 s (1 step) on 16 vCPUs, summing to 26 s."]}}